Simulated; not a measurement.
{"property": "capture of carriers at a defect's level", "host": "α-Al₂O₃", "formula": "Al2O3", "space_group": "R-3c", "defect": "Zr on a site of Al next to an interstitial H", "symbol": "Zr_Al–H_i", "level": "(+2/+1)", "method": "Every value is calculated by DFT, and not measured, in our plane-wave PAW DFT code. Each is under its method's name: the screened hybrid HSE06; DD-r²SCAN, which is r²SCAN with a share of 1/ε∞ = 0.322 of unscreened exact exchange; the middle-range hybrid HISS; or plain r²SCAN, whose gap is too narrow. The cell has 190 sites, on r²SCAN's lattice, with one mean-value k-point and smooth cutoffs centred on 510 eV (HSE06 and HISS) and 540 eV (DD-r²SCAN and r²SCAN). Each charge's start came from a search of many sites, shapes and spins in r²SCAN and HSE06, on an earlier build. HSE06 relaxed those starts. To find two states that a downhill path joins, one charge's structure is then given the other charge and relaxed. Each method relaxed both states at those spins, and followed each along the line through the minima, with closed shells kept unpolarised. Lower electronic states were searched for at both minima's structures, and not at the other points. The points take a looser SCF tolerance than the default, which moved a test's energy by under 0.2 meV. Where the carrier leaves its orbital on the defect, the difference of the two curves is extended as a straight line. Levels have Kumagai and Oba's correction (Phys. Rev. B 89, 195205), and count from that method's own band edges. The ions beyond the cell are added, as a second vibration that a point charge displaces, to the relaxation energies, Huang–Rhys factors, light, barriers and cross-sections. Cross-sections follow Alkauskas, Yan and Van de Walle (Phys. Rev. B 90, 075202), on each method's anharmonic curves. All take HSE06's electron–phonon coupling with the bands within 26 meV of the edge, uncorrected for the cell's charge, and a point charge's Sommerfeld factor at HSE06's harmonic mean mass. That analysis is by our own code. There is no spin–orbit coupling, dispersion term, vibrational entropy or narrowing of the gap by vibrations.", "lab_check": {"result": "This kind missed most of the marks that were set before it was compared with measurements. Only its levels passed. The figures are HSE06's, mostly for Si, Ge and GaN, and no gate oxide or silicon nitride was checked.", "levels": "Passed in HSE06 and DD-r²SCAN, and missed in the other two. 55 of 57 were found, and missed by 0.13 eV on average (10% of the gap), and by up to 0.67. DD-r²SCAN's missed by 0.13, HISS's by 0.18 and r²SCAN's by 0.28. Differences within a host missed by 0.14 eV, which is 90% of their mean size, though those over 0.2 eV had the right sign in 93% of pairs. The only three in oxides (Ga₂O₃ and ZnO) were all about 0.4 eV too shallow (34 to 71% of their depth). HSE06's gaps of GaN and AlN are 8% too narrow, and the other hybrids' 5 to 16% too wide. Oxides' gaps may be further off.", "relaxation_energies": "Missed. 20 were too large by 0.17 eV on average (53% of the measured mean), as an offset and not a factor, and the other hybrids' were larger still. In GaN about 0.07 eV of that comes from how the measured ones are defined. Changes within a host were good to 28%, and those over 0.1 eV had the right sign in 96% of pairs. Ten phonon energies were 37% too low, largely as they leave out the ions beyond the cell.", "light": "Missed. All 16 energies were too low, by 0.45 eV on average (17%; DD-r²SCAN's missed by 12% and HISS's by 11%) and by up to 1.3 in ZnO, though changes over 0.2 eV within a host all had the right sign. Ten widths in GaN were within 11% on average, but their order was unreliable.", "cross_sections": "Missed badly. 30 of 44 got a value. The 16 that release under three times their relaxation energy were off by a median factor of 10, and by up to 10⁵. The other 14 were off by a median factor of about 6,000, and by up to 10¹⁰ or more, nearly all too low, as were all 7 at attractive centres.", "barriers": "Missed. The cross-sections' own had a value for only 11, which missed by 0.02 eV on average, or as much as their size. Of the 16 classical barriers on the curves, 8 were under 0.1 eV, and the rest were 0.12 to 2.3 eV. So a high barrier or a small cross-section here doesn't show that the real capture is slow."}, "known_error": "A random sample, of 69 levels of 25 defects, was repeated in HSE06 in a cell about twice as large, at one k-point. In gaps over 2 eV the levels moved by 0.3% of the gap on average, the relaxation energies by 1.5% of their mean and the barriers by 5% of theirs. In narrower gaps those were 1.3%, 7% and 27%, the last mostly in a few cases. Cross-sections typically moved under twofold, but at worst by over 10⁵ (in Ge). By the later, fuller set of those repeats, about one in nine distances between the minima, and one in seven Huang–Rhys factors, moved by 10% or more. Searching 26 crossings in all coordinates changed their barriers by about 20% of their mean, and lowered 5 by over 0.1 eV. In a small cell, VASP's HSE06 repeated 172 sums of the two relaxation energies to 0.3% of their mean in the wider gaps, and to 0.5% in the narrower. In one more it ended in another electronic state, and was 55% higher. A barrier that rests on an extended curve is rough. Searching 61 defects again, with three times the random moves, found a lower state at 7 of their 183 stable charges (4%).", "definitions": "Q is the mass-weighted distance along the straight line from the higher charge's minimum (x = 0) to the lower's (x = 1). A charge's relaxation energy is its energy at the other's structure above its own minimum. Its phonon energy is from the cell's curvature along Q about that minimum, and its Huang–Rhys factor counts the phonons in its relaxation. A barrier on the curves is the least classical energy at which the two states meet, with the carrier at its band's edge. Tunnelling or a crossing off the line can make a real activation energy far lower, and a repulsive centre's field adds to it. Marcus's is (released − λ)²/4λ, for the mean relaxation energy λ, where the two are within twofold. A capture is inverted if it releases more than the final charge's relaxation energy. Light's energies are vertical ones, between the level and that band's edge. They're given where they lie in the gap and both charges keep the carrier on the defect, and don't show that it glows. A width is at half height, for a Gaussian. It takes one vibration along the line for all those in the cell, and so is narrower than they would give wherever soft and stiff ones both take part. A cross-section is for direct capture by many phonons alone, into one final structure, and is the coefficient over √(3kT/m), with the density-of-states mass. It leaves out capture through excited or hydrogen-like states, other vibrations, Auger capture and light, so a real one can be far larger. The carrier is taken to be in its band, though many oxides trap holes by themselves. A host's atom between the sites, with an empty site beside it, has sometimes just swung aside by about 1 Å, with its bonds whole. A small v is a vacancy.", "notes_with_values_in_HSE06_unless_they_name_another_method": ["Some of these results are doubtful; see the notes after them."], "band_gap_eV": {"HSE06": 8.11, "DD-r²SCAN": 10.15, "HISS": 9.45, "r²SCAN": 7.15}, "level_above_valence_band_eV": {"HSE06": 4.99, "DD-r²SCAN": 6.06, "HISS": 5.76, "r²SCAN": 3.97}, "distance_between_the_minima_u½Å": {"HSE06": 2.03, "DD-r²SCAN": 2.05, "HISS": 2.03, "r²SCAN": 2.03}, "longest_move_of_an_atom_Å": {"HSE06": 0.76, "DD-r²SCAN": 0.76, "HISS": 0.8, "r²SCAN": 0.77}, "part_of_each_relaxation_energy_from_ions_beyond_the_cell_eV": 0.39, "states": [{"charge": 2, "net_spin_μB": 0, "structure_in_HSE06": "One H lies between the sites, with 1 O at 0.98 Å. One Zr lies on a 6-fold site of Al, with 6 O at 1.97 to 2.12 Å and 1 H at 2.51 Å. Those two atoms are 2.51 Å apart.", "relaxation_energy_eV": {"HSE06": 4.12, "DD-r²SCAN": 4.51, "HISS": 4.72, "r²SCAN": 3.8}, "phonon_energy_meV": {"HSE06": 105, "DD-r²SCAN": 108, "HISS": 115, "r²SCAN": 105}, "Huang_Rhys_factor": {"HSE06": 39.0, "DD-r²SCAN": 42.0, "HISS": 41.0, "r²SCAN": 36.0}}, {"charge": 1, "net_spin_μB": 1, "structure_in_HSE06": "One H lies between the sites, with 1 O at 1.58 Å. One Zr lies on a 6-fold site of Al, with 1 H at 1.93 Å and 6 O at 1.99 to 2.14 Å. Those two atoms are 1.93 Å apart.", "relaxation_energy_eV": {"HSE06": 1.67, "DD-r²SCAN": 1.67, "HISS": 1.59, "r²SCAN": 1.88}, "phonon_energy_meV": {"HSE06": 69, "DD-r²SCAN": 73, "HISS": 71, "r²SCAN": 68}, "Huang_Rhys_factor": {"HSE06": 22.0, "DD-r²SCAN": 21.0, "HISS": 20.0, "r²SCAN": 25.0}}], "electron_capture": {"reaction": "Zr_Al–H_i(+2) + e⁻ → Zr_Al–H_i(+1)", "centre": "attractive", "energy_released_eV": {"HSE06": 3.12, "DD-r²SCAN": 4.09, "HISS": 3.69, "r²SCAN": 3.18}, "barrier_on_the_curves_eV": {"HSE06": "not found, as the level stops moving", "DD-r²SCAN": "not found, as the level stops moving", "HISS": "not found, as the level stops moving", "r²SCAN": "not found, as the level stops moving"}, "emitted_light_eV": {"HSE06": 1.45, "DD-r²SCAN": 2.42, "HISS": 2.1, "r²SCAN": 1.3}, "its_width_at_0_K_eV": {"HSE06": 0.57, "DD-r²SCAN": 0.56, "r²SCAN": 0.6}, "absorbed_light_that_frees_the_carrier_eV": {"HSE06": 7.24, "DD-r²SCAN": 8.59, "HISS": 8.41, "r²SCAN": 6.97}, "no_cross_section": "The curves give none."}, "hole_capture": {"reaction": "Zr_Al–H_i(+1) + h⁺ → Zr_Al–H_i(+2)", "centre": "repulsive", "energy_released_eV": {"HSE06": 4.99, "DD-r²SCAN": 6.06, "HISS": 5.76, "r²SCAN": 3.97}, "barrier_on_the_curves_eV": {"HSE06": 0.09, "r²SCAN": 0.0}, "emitted_light_eV": {"HSE06": 0.87, "DD-r²SCAN": 1.55, "HISS": 1.04, "r²SCAN": 0.18}, "its_width_at_0_K_eV": {"DD-r²SCAN": 1.15}, "absorbed_light_that_frees_the_carrier_eV": {"HSE06": 6.67, "DD-r²SCAN": 7.73, "HISS": 7.34, "r²SCAN": 5.85}, "doubts_on_the_cross_section": "With the coupling at Zr_Al–H_i(+1) instead, HSE06 gives 1.6e-19 cm².", "direct_multiphonon_cross_section_at_300_K_cm²": {"HSE06": 1.9e-18, "DD-r²SCAN": 7.3e-20, "HISS": 1.2e-18, "r²SCAN": 1e-17}, "its_range_among_the_hybrids_in_decades": 1.4, "in_HSE06": {"coupling_eV_per_u½Å": 0.032, "coupling_taken_at": "Zr_Al–H_i(+2)", "Sommerfeld_factor_at_300_K": 0.0013, "coefficient_at_300_K_cm³_per_s": 1.5e-11, "cross_section_cm²": {"150 K": 2.2e-19, "450 K": 5.8e-18}, "its_activation_energy_near_300_K_eV": 0.07}}, "agreement_between_methods": {"the_level_lies": {"in the gap's upper half": "HSE06, DD-r²SCAN, HISS and r²SCAN"}, "the_electron's_capture_is": {"inverted": "HSE06, DD-r²SCAN, HISS and r²SCAN"}, "the_hole's_capture_is": {"inverted": "HSE06, DD-r²SCAN, HISS and r²SCAN"}, "range_of_λ_among_the_hybrids_as_percent_of_its_mean": 8}, "atoms_in_HSE06": {"orbital_that_takes_the_carrier": "By Löwdin's projections at x = 0.43 and one k-point, which can make like atoms differ, it has 47% on Zr1 (mostly d), 18% on H1 (mostly s), 12% on O1 (mostly p) and 5% on O2 (mostly p), and 1% on the half of the atoms that is furthest from the defect.", "bonds_and_near_distances_that_change_most_Å_from_+2_to_+1": ["O1–H1 0.979 → 1.579", "H1–Zr1 2.506 → 1.933", "O2–Al5 2.198 → 1.975", "O1–Al1 2.235 → 2.027", "O1–Al4 2.155 → 2.038", "Al1–O9 1.754 → 1.826"], "columns": "atom | place at x = 0, in Å from the defect's middle | move to x = 1, in Å | moments at x = 0 and 1, in μB | Bader charges likewise", "nearest_atoms": ["H1 | 0.52 -0.22 -1.12 | -0.59 0.38 0.28 | 0.00 0.29 | 0.58 -0.01", "Zr1 | -0.52 0.22 1.12 | 0.04 -0.02 -0.07 | 0.00 0.22 | 2.71 2.60", "O1 | 1.08 0.18 -1.82 | 0.09 -0.06 0.00 | 0.00 0.17 | -1.53 -1.61", "O2 | 0.39 -1.32 0.20 | -0.02 -0.15 0.14 | 0.00 0.04 | -1.58 -1.59", "O3 | -2.31 0.31 0.29 | -0.01 0.00 0.01 | 0.00 0.01 | -1.59 -1.60", "O4 | 0.52 1.70 0.29 | 0.02 0.08 0.05 | 0.00 0.04 | -1.59 -1.59", "Al1 | 2.10 -1.28 -0.47 | -0.12 0.06 -0.06 | 0.00 0.01 | 2.58 2.59", "O5 | -1.28 1.50 2.57 | 0.01 0.00 -0.01 | 0.00 0.01 | -1.62 -1.64", "Al2 | -0.59 0.25 -2.81 | 0.08 -0.04 0.07 | 0.00 0.03 | 2.59 2.59", "O6 | -1.19 -1.14 2.56 | -0.01 0.01 -0.01 | 0.00 0.01 | -1.62 -1.64", "O7 | 1.03 0.24 2.56 | 0.00 0.00 0.00 | 0.00 0.00 | -1.64 -1.64", "O8 | -1.38 -1.14 -1.83 | -0.03 -0.04 0.00 | 0.00 0.04 | -1.72 -1.71", "Al3 | 1.96 1.70 -0.96 | -0.02 -0.05 -0.02 | 0.00 0.01 | 2.59 2.59", "Al4 | 1.90 -1.23 -3.22 | 0.00 0.04 0.03 | 0.00 0.01 | 2.59 2.59", "Al5 | -0.48 -2.67 1.70 | 0.02 0.02 -0.01 | 0.00 0.00 | 2.58 2.59", "O9 | 2.88 -2.62 0.35 | -0.03 0.04 -0.02 | 0.00 0.00 | -1.73 -1.72"]}, "curves_in_HSE06": {"columns": "x | Q in u½Å | the cell's energy in eV above its own minimum, of Zr_Al–H_i(+2) | of Zr_Al–H_i(+1). Brackets mark a point that the curve leaves out, as one charge's electrons are changing their state there or before it, and a dash one that wasn't obtained.", "points": ["-0.98 | -2.00 | 2.397 | –", "-0.59 | -1.19 | 1.233 | (3.076)", "-0.34 | -0.69 | 0.543 | 2.215", "-0.16 | -0.32 | 0.133 | 1.639", "0.00 | 0.00 | 0.000 | 1.279", "0.14 | 0.29 | 0.118 | 1.060", "0.29 | 0.58 | 0.458 | 0.873", "0.43 | 0.87 | 0.977 | 0.654", "0.57 | 1.16 | 1.615 | 0.410", "0.71 | 1.45 | 2.316 | 0.193", "0.86 | 1.74 | 3.031 | 0.049", "1.00 | 2.03 | 3.724 | 0.000", "1.24 | 2.52 | 4.790 | 0.136", "1.51 | 3.07 | 5.818 | 0.577", "1.81 | 3.69 | (6.856) | 1.377", "2.15 | 4.37 | (8.032) | 2.579"]}, "host_crystal": {"primitive_cell_Å": ["-4.7596 0.0000 0.0000", "2.3798 -4.1219 0.0000", "-2.3798 1.3740 4.3321"], "supercell_matrix": [[-2, -3, -1], [0, 2, -1], [3, 0, -1]], "nearest_image_Å": 12.7, "means_over_directions_in_r²SCAN": {"optical_permittivity": 3.1, "static_permittivity": 10.1, "mean_longitudinal_optical_phonon_meV": 108}, "masses_of_one_band_and_valley_in_HSE06": {"electron": {"density_of_states": 0.38, "harmonic_mean": 0.38}, "hole": {"density_of_states": 2.1, "harmonic_mean": 0.9}}}, "notes_on_the_results": {"notes_with_values_in_HSE06_unless_they_name_another_method": ["This Zr_Al–H_i(+2) lies 0.43 eV above the lowest that was found at that charge, and so is metastable. The level between the two charges' lowest states is at 5.42 eV from the valence band's edge.", "Zr_Al–H_i(+1) is never the lowest charge (a negative U), by at least 1.15 eV: +2 and 0 are equal at 4.27 eV from the valence band's edge.", "In the search for starts this pair at +2 lay above its separated parts at every Fermi level, so there it isn't bound, and would last only while they can't move.", "In HSE06, DD-r²SCAN, HISS and r²SCAN the level stops moving along the line before it reaches the conduction band. An excited state, which an extended curve may follow, or other motions could still take it there, so this doesn't show that electrons are captured slowly.", "In HSE06, DD-r²SCAN, HISS and r²SCAN an atom moves by over 0.6 Å, so one straight vibration describes the change only roughly."]}, "run_times": ["HSE06 relaxation and search for lower electronic states in our DFT code, 4 runs (191 atoms): 17 to 28 s each on one H100.", "HSE06 in our DFT code: both charges' relaxations, the points of both curves, and the searches for lower electronic states (191 atoms): 291 s on one H100.", "HSE06 relaxation of the perfect supercell, and band edges in the primitive cell, in our DFT code (190 atoms): 22 s on one H200.", "HSE06 electron–phonon couplings with the band edges in our DFT code (191 atoms): 105 s on one H100.", "DD-r²SCAN in our DFT code: both charges' relaxations, the points of both curves, and the searches for lower electronic states (191 atoms): 342 s on one H100.", "DD-r²SCAN relaxation of the perfect supercell, and band edges in the primitive cell, in our DFT code (190 atoms): 14 s on one H200.", "HISS in our DFT code: both charges' relaxations, the points of both curves, and the searches for lower electronic states (191 atoms): 294 s on one H100.", "HISS relaxation of the perfect supercell, and band edges in the primitive cell, in our DFT code (190 atoms): 28 s on one H200.", "r²SCAN in our DFT code: both charges' relaxations, the points of both curves, and the searches for lower electronic states (191 atoms): 810 s on 32 vCPUs (AMD EPYC 9755).", "r²SCAN relaxation of the perfect supercell, and band edges in the primitive cell, in our DFT code (190 atoms): 12 s on 32 vCPUs (AMD EPYC)."]}